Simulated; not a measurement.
{"formula": "Sr2AuGe3", "space_group": "Fmmm", "property": "plasma frequency and Fermi velocity", "method": {"name": "r²SCAN", "program": "The DFT code and BoltzTraP2 26.3.1", "known_error": "In our tests on 28 metals, its plasma frequencies missed the measured ones by 13% in the median and were mostly too high, most of all in the magnets Fe and FeSn, at 1.7 and 2.6 times the measured."}, "notes": ["BoltzTraP2 interpolated the bands from 129 irreducible k-points. The sums over the Fermi surface are at 300 K, without spin–orbit coupling. The plasma frequency is Drude's, unscreened. All electrons are taken to have one mean free path λ, which isn't calculated. Correlations that make electrons heavier are left out."], "values": {"plasma_frequency_eV": 1.93, "rms_fermi_velocity_1e5_m_per_s": 5.34, "resistivity_times_mean_free_path_1e-16_ohm_m2": 72.7, "lowest_plasma_frequency_eV": 1.4, "highest_plasma_frequency_eV": 2.27, "resistivity_times_mean_free_path_along_best_axis_1e-16_ohm_m2": 55.6, "resistivity_times_mean_free_path_along_worst_axis_1e-16_ohm_m2": 132}, "structure": {"cell": {"a": 8.652, "b": 9.282, "c": 14.965}, "sites": [["Sr", "8f", 0.25, 0.25, 0.25], ["Sr", "8h", 0, 0.2482, 0], ["Au", "8i", 0, 0, 0.3336], ["Ge", "8i", 0, 0, 0.1651], ["Ge", "16n", 0.2483, 0, 0.0824]], "relaxed_in": "r²SCAN", "starting_structure": "a calculated one, made by putting other elements into a structure from the Materials Project or the Crystallography Open Database and relaxing it with the learned potential PET-OMat"}, "ground_state": {"method": "r²SCAN", "program": "dft", "energy_above_hull_meV_per_atom": 0, "magnetic_order": "none"}, "notes_on_the_results": {"notes": ["The plasma frequency is 2.27 eV along a, 2.01 along c and 1.40 along b, with a root mean square of 1.93. On their own k-mesh, these sums have 0.13 states per eV and atom at the Fermi level.", "The resistivity times λ is 55.6 × 10⁻¹⁶ Ω m² along a, 63.7 along c and 132 along b, with a harmonic mean of 72.7."]}, "run_times": {"this_property": ["r²SCAN single point with band energies, 3 runs (12 atoms, 144 k-points): from 9 s (bands at 54 k-points) to 27 s (bands at 320 k-points) on 16 vCPUs (AMD EPYC), summing to 57 s.", "BoltzTraP2, band interpolation and Boltzmann transport, 2 runs (12 atoms, 6 bands): 4 s (54 irreducible k-points) and 4 s (129 irreducible k-points) on 4 vCPUs (AMD EPYC).", "Together these used 16 vCPU-minutes."]}}